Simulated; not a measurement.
{"formula": "ZrAuIn", "space_group": "F-43m", "property": "point defect", "of": {"defect": "Ga on In's site"}, "method": {"name": "HSE06 supercell at one k-point, with the atoms held where r²SCAN left them after a search in PBEsol, and corrected for its size", "program": "VASP 6.6.1, with our DFT code for the band gap and the permittivities, and pydefect 0.10.1 for the correction"}, "notes": ["An electron that might trap itself beside it wasn't sought. Only the nearest neighbours are listed, so longer bonds may be left out.", "The remaining notes are on the crystal's structure and ground state.", "In an intermetallic compound, boride, carbide or silicide of a transition metal, the gap in r²SCAN can be too wide as well as too narrow.", "With spin–orbit coupling a gap in r²SCAN is usually too narrow, so it needn't be nearer the real one than the gap without."], "structure": {"cell": {"a": 6.467}, "sites": [["Zr", "4a", 0, 0, 0], ["Au", "4c", 0.25, 0.25, 0.25], ["In", "4b", 0.5, 0.5, 0.5]], "relaxed_in": "r²SCAN", "starting_structure": "a calculated one from the Materials Project"}, "values": {"host_band_gap_eV": 0.68, "stable_charges": [0], "transition_levels": []}, "ground_state": {"method": "r²SCAN", "program": "our DFT code", "energy_above_hull_meV_per_atom": 0, "magnetic_order": "none"}, "notes_on_the_results": {"notes": ["Charges from +2 to −2 were calculated, in a supercell of 48 atoms whose images lie 11.2 Å apart. There, at one mean-value k-point, away from Γ, VASP relaxed 15 defect structures with PBEsol, and then, with r²SCAN, the best at each charge that the defect held. A relaxation stops, often at its first step in the second functional, once it is predicted to gain under 4 meV more in the first or 8 meV in the second, and that gain is counted. One that runs out of steps may have up to 50 meV left. The size correction (after Kumagai and Oba) uses a static permittivity of 24.", "VASP then ran HSE06 on one of the defect's structures and on the perfect cell, with the atoms held. Those are the states that were stable in r²SCAN or might become so, and the hybrid hasn't tested any other charge. The valence-band top is the perfect cell's highest level, moved by r²SCAN's step from its k-point to the true top, and the gap of 0.7 eV is HSE06's by our DFT code. These values leave out spin–orbit coupling, which narrows the ground state's gap by 0.12 eV.", "The defect is neutral at every Fermi level, with no level found in the gap. No positive state was found to be stable in the gap. No negative state was found to be stable in the gap.", "Counting from the valence-band top, the study from r²SCAN's energies, in the same gap, has no level in the gap.", "At a charge of 0, it has 4 Au at 2.74 Å and 6 Zr at 3.21 Å, where In had 4 Au at 2.80 Å and 6 Zr at 3.23 Å."], "on_the_method": {"known_error": "This sort of defect wasn't checked systematically, but donors' levels deeper than 0.1 eV were 0.3 eV from measured ones on average, and anion vacancies' 0.5 eV."}}, "run_times": {"this_property": ["Our DFT code, r²SCAN single point (3 atoms, 5×5×5 k-mesh): 4 s on 4 vCPUs (AMD EPYC).", "Our DFT code, HSE06 single point with band energies (3 atoms, 6×6×6 k-mesh, bands at 1 k-point): 14 s on 16 vCPUs (AMD EPYC).", "Our DFT code, r²SCAN single point with band energies (3 atoms, 7×7×7 k-mesh, bands at 4 k-points): 5 s on 4 vCPUs (AMD EPYC).", "Our DFT code, r²SCAN DFPT Γ-point phonons, permittivity and Born charges with their ground state (3 atoms, 8×8×8 k-mesh, further k-points of its own for the field's response): 15 s on 4 vCPUs (Intel Xeon 6975P-C).", "pydefect, finite-size charge corrections, 12 runs: 2 s each on 4 vCPUs (AMD EPYC), summing to 24 s.", "Its runs, timed or not, include those on the perfect crystal, and the semilocal search for the defect's structures."]}}